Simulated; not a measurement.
{"formula": "RbTl2SeF", "space_group": "P2_1/m", "property": "refractive index and optical absorption", "method": {"name": "r²SCAN+rVV10 by independent particles, moved to HSE06's gap, without excitons, local fields, phonons or spin–orbit coupling", "program": "dft", "known_error": "In our tests on 54 crystals with direct gaps over 1.2 eV, it missed the refractive index measured below the gap by 3% on average, while Abbe numbers were about a quarter too high, and absorption near the edge was often only half the measured."}, "notes": ["If p, d or f levels of Tl form a band edge, spin–orbit coupling mixes them, which can shrink the spread between polarisations.", "The onsets share the error of HSE06's gap. In our tests on 150 semiconductors to which it gave 1 to 4 eV, HSE06 missed the measured gap by 0.3 eV on average, and was up to about 1 eV too narrow in ionic ones.", "In our tests on five halides of Tl or Pb, HSE06's gap with the coupling was 0.4 to 1.0 eV narrower than the measured one.", "Coordinates of k are in the reciprocal axes of the conventional cell.", "The remaining notes are on the crystal's structure and ground state.", "Without spin–orbit coupling, a narrow gap in r²SCAN+rVV10 of a compound of Sb, Te, Hg or Tl can be too wide as well as too narrow."], "caution": "Some of these results are doubtful; see the notes after them.", "structure": {"cell": {"a": 7.531, "b": 4.385, "c": 8.932, "beta": 95.97}, "sites": [["Rb", "2e", 0.2202, 0.25, 0.4664], ["Tl", "2e", 0.1239, 0.25, 0.8818], ["Tl", "2e", 0.6389, 0.25, 0.8628], ["Se", "2e", 0.6267, 0.25, 0.2211], ["F", "2e", 0.9519, 0.25, 0.6447]], "relaxed_in": "r²SCAN+rVV10", "starting_structure": "a calculated one from the Alexandria database"}, "values": {"refractive_index_at_long_wavelengths": 2.71, "electronic_permittivity": 7.33, "refractive_index_at_589_nm": 3.37, "refractive_index_at_589_nm_by_polarisation": {"nearly perpendicular to the ab plane": 2.68, "at 6° from a": 3.64, "along b": 3.71}, "birefringence_at_long_wavelengths": 0.537, "birefringence_at_589_nm": 1.025, "abbe_number": null, "onset_of_direct_absorption_at_1_per_μm_eV": 1.56, "onset_above_band_gap_eV": 0.14, "onset_of_direct_absorption_at_10_per_μm_eV": 2.27, "direct_absorption_at_589_nm_per_μm": 3.5, "efficiency_of_an_ideal_solar_cell_0.5_μm_thick_by_direct_absorption_percent": 27.2}, "ground_state": {"method": "r²SCAN+rVV10", "program": "dft", "energy_above_hull_meV_per_atom": 73, "magnetic_order": "none"}, "notes_on_the_results": {"notes": ["Every transition is moved up by 0.18 eV, which makes the least direct gap 1.55 eV, as in HSE06. The band gap in HSE06 is 1.42 eV, and without phonons nothing is absorbed between the two.", "The transition across r²SCAN+rVV10's least direct gap, at a point near k = (0.18, 0, −0.31), is allowed: its Kane energy 2|p|²/m is 1.36 eV, as a mean over polarisations.", "Some polarisation reaches 1 per μm at 1.55 eV, and at 2.13 eV all of them do, a spread of 0.58 eV. The first polarisation lies along a and the last at 19° from c, 78° apart.", "Up to 9 eV, the mean ε₂, smoothed by 0.1 eV, has peaks of 9.5 at 3.4 eV and 9.0 at 4.5 eV.", "Light of 589 nm lies above the direct gap, so the index there is the real part of a complex one, which we haven't tested and which can change fast with the wavelength. The mean index rises by 0.3161 from 656 to 486 nm, for an Abbe number of 7.5, which doesn't count, since the crystal absorbs at or near those wavelengths.", "Sunlight (AM1.5G) offers 32.2 mA/cm² above the band gap of 1.42 eV, of which a film 500 nm thick on a mirror, with no reflection at its front, absorbs 26.5 by direct transitions. With only the radiative loss of a perfect absorber with that gap, a film's efficiency would be 27.2%.", "Spin–orbit coupling, which is left out, narrows the least direct gap by 0.15 eV, and may move the onsets by as much. The absorption at 589 nm could then be much stronger.", "The remaining notes are on the crystal's structure and ground state.", "Started from a learned potential's guess instead, DFT relaxes the crystal into another form, with space group P2_1/m and 29.32 Å³ per atom, which is 7 meV per atom lower, and which the energy above the hull doesn't count."]}, "run_times": {"this_property": ["HSE06 single point with band energies (10 atoms, 54 k-points, bands at 14 k-points): 32 s on 16 vCPUs (Intel Xeon).", "r²SCAN+rVV10 single point with independent-particle optics (10 atoms, 60 k-points, 30-point k-mesh for the optics, 110 bands, k·p interpolation between the k-points): 87 s on 4 vCPUs (Intel Xeon).", "r²SCAN+rVV10 single point with independent-particle optics (10 atoms, 60 k-points, 1 k-point for the optics, 17 empty bands): 49 s on 4 vCPUs (Intel Xeon).", "Together these used 18 vCPU-minutes."]}}